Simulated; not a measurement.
{"formula": "SrRh2B2", "space_group": "I4/mmm", "property": "electric field gradients and quadrupole couplings", "method": {"name": "r²SCAN", "program": "dft", "known_error": "In our tests on 74 crystals, 83 quadrupole couplings of various elements lay typically 10% from the measured ones, and within 25% four times in five, though small ones can be far off."}, "notes": ["The gradients are for atoms at rest. Vzz is the tensor's principal value of largest size. A coupling is the size of eQVzz/h, for the isotope's tabulated quadrupole moment Q (Stone, IAEA, INDC(NDS)-0833, 2021)."], "caution": "Some of these results are doubtful; see the notes after them.", "values": {"sites": {"Sr": {"Vzz_1e21_V_per_m2": -9.08, "asymmetry": 0.0, "isotope": "87Sr", "quadrupole_coupling_size_MHz": 67.0, "highest_NQR_line_MHz": 11.2}, "Rh": {"Vzz_1e21_V_per_m2": 9.55, "asymmetry": 0.0}, "B": {"Vzz_1e21_V_per_m2": 1.07, "asymmetry": 0.0, "Vzz_axis": "along c", "isotope": "11B", "quadrupole_coupling_size_MHz": 1.05, "highest_NQR_line_MHz": 0.527}}}, "structure": {"cell": {"a": 3.889, "c": 10.594}, "sites": [["Sr", "2a", 0, 0, 0], ["Rh", "4d", 0, 0.5, 0.25], ["B", "4e", 0, 0, 0.3251]], "relaxed_in": "r²SCAN", "starting_structure": "a calculated one from the Alexandria database"}, "ground_state": {"method": "r²SCAN", "program": "dft", "energy_above_hull_meV_per_atom": 32, "magnetic_order": "none"}, "notes_on_the_results": {"notes": ["By Löwdin's projections, B's p orbital along the axis of Vzz holds 0.76 electrons, and the two across it 0.83 each on average. These counts move charge from anions to cations, so they compare only between sites with like neighbours, and to about 0.03 electron. In our tests an imbalance of under 0.2 electron followed the gradient poorly.", "At Sr and Rh, a coarser mesh of k-points may change the gradient by up to a quarter, or by 0.04 × 10²¹ V/m² where it is small.", "The remaining notes are on the crystal's structure and ground state.", "The crystal lies 32 meV per atom above another structure of this formula, a measured one (COD 7209441) in space group Fddd."]}, "run_times": {"this_property": ["r²SCAN single point with electric field gradients, 2 runs (5 atoms): 11 s (2,304 k-points) and 22 s (5,400 k-points) on 4 vCPUs (AMD EPYC).", "r²SCAN single point (5 atoms, 1,125 k-points): 6 s on 4 vCPUs (AMD EPYC).", "Together these used 2.6 vCPU-minutes."]}}